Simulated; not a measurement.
{"formula": "Sc4CSe", "space_group": "C2/c", "property": "electric field gradients and quadrupole couplings", "method": {"name": "r²SCAN", "program": "dft", "known_error": "In our tests on 74 crystals, none a known magnet or with a U, 83 quadrupole couplings lay typically 10% from the measured ones, but small ones can be far off, and in four salts with nearly degenerate d orbitals Fe's Mössbauer splittings were mostly 1.6 to 3 times too large."}, "notes": ["The gradients are for atoms at rest. Vzz is the tensor's principal value of largest size. A coupling is the size of eQVzz/h, for the isotope's tabulated quadrupole moment Q (Stone, IAEA, INDC(NDS)-0833, 2021). A site's number counts its element's sites in the structure's order.", "The gradients are those of the magnetic state, whose order, uneven filling of the orbitals or slight distortion can give a site a gradient or an asymmetry that the structure's symmetry forbids. Where it makes a site's atoms differ, the largest is given. An NQR line leaves out the hyperfine field of that order, which would split it."], "caution": "Some of these results are doubtful; see the notes after them.", "structure": {"cell": {"a": 7.245, "b": 13.508, "c": 5.985, "beta": 124.41}, "sites": [["Sc", "8f", 0.1936, 0.1904, 0.2273], ["Sc", "8f", 0.212, 0.0576, 0.7089], ["C", "4e", 0, 0.0619, 0.25], ["Se", "4e", 0, 0.5788, 0.25]], "relaxed_in": "r²SCAN", "starting_structure": "a calculated one from the Alexandria database"}, "values": {"sites": {"Sc1": {"Vzz_1e21_V_per_m2": -3.1, "asymmetry": 0.85, "Vzz_axis": "at 22° to its shortest bond (to C)", "isotope": "45Sc", "quadrupole_coupling_size_MHz": 16.5, "highest_NQR_line_MHz": 3.26}, "Sc2": {"Vzz_1e21_V_per_m2": 3.79, "asymmetry": 0.82, "Vzz_axis": "at 89° to its shortest bond (to C)", "isotope": "45Sc", "quadrupole_coupling_size_MHz": 20.2, "highest_NQR_line_MHz": 4.01}, "C": {"Vzz_1e21_V_per_m2": -0.4, "asymmetry": 0.22}, "Se": {"Vzz_1e21_V_per_m2": -2.71, "asymmetry": 0.44}}}, "ground_state": {"method": "r²SCAN", "program": "dft", "energy_above_hull_meV_per_atom": 64, "magnetic_order": "ferromagnetic", "kind_of_order_is_decided_in_this_method": false}, "notes_on_the_results": {"notes": ["At C and Se, a coarser mesh of k-points may change the gradient by up to a quarter, or by 0.04 × 10²¹ V/m² where it is small.", "Where the asymmetry is near 1, Vzz's sign and axis say little.", "The remaining notes are on the crystal's structure and ground state.", "The magnetic order is undecided, since a rougher run with opposed spins, which are slight within the atomic spheres, ended near or below parallel spins and wasn't followed up. DFT often gives a metal weak moments that the real one lacks, so this one's may not be real."]}, "run_times": {"this_property": ["r²SCAN single point with electric field gradients, 2 runs (12 atoms, spin-polarised): 69 s (384 k-points) and 5.0 min (825 k-points) on 16 vCPUs (AMD EPYC)."]}}